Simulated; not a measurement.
{"material": "amorphous Nb₅₃La₄₇ oxide", "family": "optical oxide films and glasses", "design": {"base": "Nb", "second": "La", "second_percent": 47, "third": null, "third_percent": 0, "fourth": null, "fourth_percent": 0}, "nominal_atomic_percent": {"La": 15.51, "Nb": 17.49, "O": 67.0}, "method": "One cell of this glass, which learned potentials quenched from the melt and DFT then relaxed. One cell's values scatter about the glass's. Springs kept the hot anions from pairing. So fast a quench leaves more disorder than a real glass has, and the composition may really crystallise or unmix. VASP then calculated the cells in r²SCAN+rVV10 at one k-point, without spin. A cell counts as relaxed if no force is over 0.15 eV/Å. A learned potential proposes how the ions follow a strain or a field, and directions in which it slides are pinned. That can leave one cell's modulus a fifth too high. The moduli are Voigt's averages, an upper bound. Neighbours are counted within 1.32 times the cation's usual distance to its three nearest anions, and their means are over the cations. The mean bond length averages each kind of bond's median. The formation energy is from the elements' crystals and molecules, whose runs had their own cutoff and k-meshes, with no correction. The electrons' responses are plain r²SCAN's. The spectrum is of independent electrons on a finer mesh, with the empty bands raised by HSE06's shift. Tauc's line is fitted where α is 30,000 to 200,000 per cm, and no gap is given where it ends well below the cells' lowest transitions. The index is at 633 nm, from ε∞ in a finite field, with that spectrum's dispersion.", "check_against_measurements": {"summary": "Against measurements on dense films and bulk glasses of oxides and oxynitrides, this method's mean error, and its root-mean-square error in a change, were: density 1% low and 5% (45 cases); Young's modulus 18% low and 21% (29 cases); index 1% high and 3% (34 cases); dielectric constant κ 3% low and 37% (76 cases); Tauc gap 13% low and 23% (31 cases, and 1 with no value). Over amorphous materials of all sorts, they were 1% high and 2% for 50 bond lengths, and 1% high and 13% for 53 coordination numbers. No formation energy or thermal conductivity was compared.", "properties": {"density": {"bar": "met", "least_change_taken_as_resolved": "12%"}, "Young's modulus": {"bar": "missed, with an error in a change of 21% (23% among films), against a bar of 11% and 64% for predicting no change", "least_change_taken_as_resolved": "26%"}, "refractive index": {"bar": "missed, with an error in a change of 4.1% among films, against a bar of 3.5% and 19% for predicting no change", "least_change_taken_as_resolved": "7%"}, "dielectric constant κ": {"bar": "missed, with an error in a change of 37% (45% among films), against a bar of 15% and 90% for predicting no change", "least_change_taken_as_resolved": "57%"}, "Tauc gap": {"bar": "missed, with an error in a change of 23%, against a bar of 9% and 39% for predicting no change", "least_change_taken_as_resolved": "26%"}, "mean bond length": {"bar": "missed, with an error in a change of 2.7% among films, against a bar of 2% and 22% for predicting no change", "least_change_taken_as_resolved": "4%"}, "mean coordination number": {"bar": "missed, with an error in a change of 13% (15% among films), against a bar of 10% and 69% for predicting no change", "least_change_taken_as_resolved": "17%"}}}, "known_limit": "In the comparison with measurements, five of nine films with much La or Zr had a calculated κ of 1.6 to 1.8 times the measured one, though two of LaLuO₃ had a third too little. So a rise in κ that comes from adding either may not be real.", "atoms_in_the_cell": {"La": 16, "Nb": 18, "O": 69}, "density_g_per_cm3": 5.465, "youngs_modulus_gpa": 85.645, "mean_coordination": 6.647, "mean_bond_length_angstrom": 2.264, "formation_energy_ev_per_atom": -3.353, "bulk_modulus_gpa": 81.393, "shear_modulus_gpa": 32.328, "failures": [], "structure_from_the_learned_potential": {"cubic_cell_side_angstrom": 11.581, "positions_angstrom": {"La": [[4.288, 8.782, 5.311], [3.392, 0.256, 8.287], [11.26, 0.293, 1.93], [9.422, 1.62, 5.909], [5.971, 8.24, 8.596], [10.839, 4.819, 0.105], [8.072, 9.646, 3.994], [0.314, 10.165, 10.097], [4.198, 1.975, 1.01], [10.949, 7.029, 7.916], [4.181, 5.829, 0.176], [1.365, 3.442, 6.425], [5.033, 2.884, 4.645], [7.618, 10.972, 11.241], [10.934, 7.084, 4.283], [7.776, 5.048, 2.723]], "Nb": [[10.975, 3.641, 3.432], [9.072, 10.108, 7.766], [0.696, 10.434, 6.162], [8.479, 4.631, 8.593], [4.029, 9.593, 11.05], [7.24, 3.254, 11.213], [6.747, 7.874, 1.171], [5.051, 10.529, 2.464], [7.932, 1.424, 2.809], [2.553, 0.326, 3.998], [6.158, 0.102, 6.216], [7.761, 6.541, 5.81], [2.779, 5.415, 3.897], [9.912, 8.581, 1.137], [1.454, 7.678, 1.205], [10.619, 1.751, 9.539], [2.629, 6.76, 8.619], [2.438, 3.271, 9.968]], "O": [[9.673, 0.184, 9.119], [3.707, 4.315, 2.758], [8.549, 7.054, 1.169], [5.732, 3.967, 0.358], [7.037, 1.433, 4.912], [11.37, 2.491, 4.902], [6.576, 1.514, 11.221], [2.622, 2.628, 8.144], [7.871, 0.022, 7.03], [1.248, 7.817, 9.274], [5.261, 10.28, 9.853], [0.565, 3.376, 10.165], [2.625, 10.448, 10.246], [1.396, 5.811, 7.512], [3.765, 7.568, 7.405], [0.529, 9.4, 0.962], [2.692, 1.88, 5.01], [6.6, 2.826, 2.659], [8.376, 7.208, 4.11], [2.654, 10.769, 5.839], [4.406, 0.886, 3.254], [4.016, 11.128, 0.922], [3.448, 10.114, 3.43], [11.202, 2.147, 7.831], [10.308, 8.987, 2.928], [8.564, 4.09, 0.688], [3.234, 8.26, 0.932], [5.947, 6.372, 1.909], [9.193, 2.931, 9.993], [6.913, 4.154, 9.555], [9.204, 0.252, 3.761], [3.324, 4.542, 5.436], [3.762, 6.915, 4.078], [1.841, 0.888, 2.351], [8.11, 9.4, 1.559], [3.246, 5.123, 9.508], [11.051, 7.142, 0.535], [7.745, 6.257, 7.895], [3.277, 1.617, 10.372], [1.389, 7.041, 2.944], [8.722, 3.555, 7.193], [6.969, 5.048, 5.1], [6.346, 7.404, 11.009], [5.897, 10.589, 4.688], [0.666, 11.208, 4.324], [8.918, 1.16, 1.244], [10.465, 11.071, 6.444], [6.354, 7.752, 6.114], [10.478, 9.152, 8.573], [8.756, 8.866, 6.426], [3.02, 3.748, 0.142], [5.225, 10.328, 7.217], [3.934, 7.842, 10.028], [6.725, 11.577, 2.298], [10.26, 5.307, 2.763], [5.932, 8.843, 2.971], [0.454, 8.597, 6.017], [11.539, 0.831, 10.944], [1.739, 6.086, 0.301], [5.766, 9.592, 0.684], [1.168, 10.981, 7.935], [7.81, 9.666, 9.089], [4.967, 1.435, 6.681], [9.131, 3.017, 3.63], [9.836, 9.945, 11.436], [9.995, 5.431, 9.42], [11.448, 2.895, 1.851], [0.821, 4.849, 4.308], [9.763, 6.14, 6.079]]}}, "structure_relaxed_by_dft": {"cubic_cell_side_angstrom": 11.495, "positions_angstrom": {"La": [[4.238, 8.707, 5.256], [3.391, 0.273, 8.24], [11.181, 0.285, 1.918], [9.373, 1.592, 5.849], [5.93, 8.152, 8.509], [10.742, 4.816, 0.112], [8.031, 9.572, 3.999], [0.299, 10.099, 10.028], [4.109, 1.99, 1.074], [10.859, 6.917, 7.897], [4.138, 5.795, 0.193], [1.363, 3.433, 6.394], [5.046, 2.944, 4.675], [7.519, 10.893, 11.153], [10.854, 7.031, 4.287], [7.738, 5.012, 2.694]], "Nb": [[10.915, 3.623, 3.387], [9.028, 10.008, 7.714], [0.716, 10.334, 6.111], [8.344, 4.541, 8.519], [4.012, 9.526, 10.969], [7.149, 3.188, 11.135], [6.715, 7.792, 1.168], [5.026, 10.438, 2.463], [7.873, 1.428, 2.777], [2.561, 0.365, 3.99], [6.114, 0.104, 6.162], [7.68, 6.458, 5.767], [2.778, 5.369, 3.866], [9.849, 8.571, 1.14], [1.43, 7.66, 1.206], [10.545, 1.751, 9.456], [2.625, 6.703, 8.561], [2.414, 3.246, 9.914]], "O": [[9.659, 0.143, 8.993], [3.704, 4.21, 2.772], [8.522, 7.004, 1.138], [5.651, 3.947, 0.346], [7.02, 1.409, 4.847], [11.313, 2.455, 4.838], [6.446, 1.461, 11.156], [2.621, 2.597, 8.088], [7.826, 11.484, 6.955], [1.248, 7.756, 9.227], [5.248, 10.23, 9.792], [0.526, 3.35, 10.063], [2.607, 10.374, 10.175], [1.368, 5.72, 7.485], [3.731, 7.492, 7.31], [0.509, 9.409, 1.009], [2.694, 1.906, 5.025], [6.547, 2.819, 2.617], [8.308, 7.121, 4.066], [2.673, 10.714, 5.809], [4.398, 0.889, 3.277], [3.995, 11.053, 0.917], [3.393, 10.044, 3.388], [11.103, 2.168, 7.737], [10.236, 8.931, 2.946], [8.485, 4.091, 0.638], [3.219, 8.209, 0.92], [5.894, 6.302, 1.9], [9.047, 2.838, 9.892], [6.777, 4.036, 9.454], [9.183, 0.243, 3.68], [3.347, 4.575, 5.436], [3.76, 6.872, 3.963], [1.858, 0.957, 2.344], [8.047, 9.337, 1.572], [3.256, 5.062, 9.435], [10.986, 7.186, 0.416], [7.616, 6.183, 7.834], [3.259, 1.611, 10.326], [1.37, 7.045, 2.944], [8.556, 3.49, 7.094], [6.858, 4.972, 5.044], [6.303, 7.351, 10.912], [5.822, 10.512, 4.628], [0.683, 11.126, 4.291], [8.833, 1.219, 1.186], [10.386, 10.929, 6.36], [6.299, 7.698, 6.032], [10.395, 9.025, 8.551], [8.709, 8.737, 6.38], [2.918, 3.749, 0.18], [5.19, 10.252, 7.165], [3.911, 7.763, 9.93], [6.689, 11.488, 2.278], [10.22, 5.297, 2.699], [5.902, 8.75, 2.967], [0.508, 8.487, 5.978], [11.476, 0.839, 10.855], [1.696, 6.041, 0.334], [5.716, 9.503, 0.702], [1.156, 10.931, 7.875], [7.754, 9.571, 9.023], [4.983, 1.47, 6.67], [9.07, 3.017, 3.589], [9.757, 9.962, 11.384], [9.869, 5.338, 9.353], [11.371, 2.894, 1.796], [0.834, 4.831, 4.279], [9.67, 6.026, 6.046]]}}, "run_times": ["melt and quench on the learned potential PET-MAD-S 1.6 (with VASP's single points, to correct its pressure), 6 runs (97 to 103 atoms): 6,158 to 10,362 s each on 4 vCPUs (AMD EPYC, Intel Xeon).", "r²SCAN+rVV10 relaxation in VASP, 6 runs (97 to 103 atoms): 708 to 4,243 s each on 16 vCPUs (AMD EPYC, Intel Xeon).", "r²SCAN response to a field in VASP, 4 runs (97 to 103 atoms): 2,148 to 6,552 s each on 16 vCPUs (AMD EPYC, Intel Xeon).", "r²SCAN+rVV10 force constants in VASP, 4 runs (97 to 103 atoms): 773 to 2,411 s each on 16 vCPUs (AMD EPYC, Intel Xeon).", "r²SCAN+rVV10 elastic constants in VASP, 6 runs (97 to 103 atoms): 1,531 to 2,876 s each on 16 vCPUs (AMD EPYC, Intel Xeon).", "HSE06 levels in VASP, 4 runs (97 to 103 atoms): 350 to 638 s each on 16 vCPUs (AMD EPYC).", "r²SCAN optical spectrum in VASP, 4 runs (97 to 103 atoms): 831 to 1,897 s each on 16 vCPUs (AMD EPYC, Intel Xeon).", "r²SCAN response to a field in VASP (again, by damped steps, as the Born charges had missed their sum rule) (103 atoms): 3,616 s on 16 vCPUs (Intel Xeon)."]}